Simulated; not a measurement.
{"formula": "MgRh2Zn2Ga2", "space_group": "R-3m", "property": "relaxed structure and formation energy", "method": {"name": "r²SCAN", "program": "dft", "known_error": "On alloys and other crystals with few anions or none in our tests, it missed measured formation enthalpies by 0.05 eV per atom and volumes by 1.5% on average. Its competing phases and elements may have used any of our builds. Put on one zero, their energies agreed within 0.13 meV per atom in nine of ten, but about one magnetic run in fifty ended in another state."}, "notes": ["The hull is built from a list of measured and predicted phases of these elements, in the same method. Most of those were relaxed by a learned potential and then loosely by DFT, which in a few left the potential's cell as it was.", "In our tests the cohesive energies of 22 transition metals missed by 0.4 eV per atom on average, and a compound carries its elements' errors in proportion.", "The states at the Fermi level are averaged over about 0.1 eV.", "The formation energy is relative to hcp Mg, fcc Rh, hcp Zn and α-Ga.", "Our list of phases has no other structure of this formula, so none was compared."], "structure": {"cell": {"a": 4.283, "c": 19.729}, "sites": [["Mg", "3a", 0, 0, 0], ["Rh", "6c", 0, 0, 0.2695], ["Zn", "6c", 0, 0, 0.1389], ["Ga", "6c", 0, 0, 0.4061]], "relaxed_in": "r²SCAN", "before_relaxation": {"source": "a calculated one from the Alexandria database", "space_group": "C2/m", "cell": {"a": 7.48, "b": 4.339, "c": 7.117, "beta": 111.37}, "sites": [["Mg", "2a", 0, 0, 0], ["Rh", "4i", 0.2722, 0, 0.8106], ["Zn", "4i", 0.1386, 0, 0.4176], ["Ga", "4i", 0.406, 0, 0.2218]]}}, "values": {"formation_energy_eV_per_atom": -0.468, "energy_above_hull_meV_per_atom": 63, "cohesive_energy_eV_per_atom": 3.5, "band_gap_eV": 0.0, "states_at_fermi_level_per_eV_per_atom": 0.43, "unenhanced_sommerfeld_coefficient_mJ_per_K2_per_mol_of_atoms": 1.01, "density_g_per_cm3": 7.95, "volume_Å3_per_atom": 14.92, "magnetic_order": "none", "dimensions_of_bonding": 3, "is_polar": false, "nearest_neighbours_Å": {"Rh–Ga": 2.48, "Rh–Zn": 2.58, "Mg–Zn": 2.74}, "neighbours": {"Mg": "2 Zn at 2.74 Å, 6 Rh at 2.77 Å and 6 Ga at 2.86 Å", "Rh": "4 Ga (3 at 2.48 and 1 at 2.69 Å), 4 Zn (1 at 2.58 and 3 at 2.88 Å) and 3 Mg at 2.77 Å", "Zn": "4 Rh (1 at 2.58 and 3 at 2.88 Å), 3 Zn at 2.70 Å, 1 Mg at 2.74 Å and 3 Ga at 2.80 Å", "Ga": "4 Rh (3 at 2.48 and 1 at 2.69 Å), 3 Zn at 2.80 Å and 3 Mg at 2.86 Å"}, "shortest_distances_of_other_pairs_Å": {"Rh–Rh": 3.53, "Ga–Ga": 3.71}, "lowest_mixture_of_other_formulas": [{"formula": "MgRhGa2", "space_group": "P2_1/c", "share_of_atoms": 0.457, "formation_energy_eV_per_atom": -0.572, "structure_is_by_analogy": true}, {"formula": "RhZn3", "space_group": "I4/mmm", "share_of_atoms": 0.362, "formation_energy_eV_per_atom": -0.386, "structure_is_from": "Alexandria"}, {"formula": "MgRh4Ga3", "space_group": "R-3m", "share_of_atoms": 0.152, "formation_energy_eV_per_atom": -0.78, "structure_is_by_analogy": true}, {"formula": "Mg2RhZn3", "space_group": "R-3m", "share_of_atoms": 0.029, "formation_energy_eV_per_atom": -0.399, "structure_is_from": "Alexandria"}], "energy_above_that_mixture_meV_per_atom": 63}, "notes_on_the_results": {"notes": ["DFT reaches this structure both by itself and after a learned potential has taken the relaxation's first steps. No distortion of lower symmetry was looked for, except any that an order of spins or orbitals brings, so the crystal may be unstable against one.", "The crystal's relaxation began in space group C2/m with 7 atoms in the primitive cell, and ended within 0.03 Å of the higher symmetry of space group R-3m.", "No lower state came from starting with parallel or opposed spins."]}, "run_times": {"relaxation_and_ground_state": ["The learned potential PET-MAD, first guess at the structure, which DFT may not use (7 atoms): 9 s on 4 vCPUs (AMD EPYC).", "r²SCAN single point, 9 runs (7 atoms): from 9 s (384 k-points, light settings) to 23 s (320 k-points, spin-polarised, light settings) on 4 vCPUs (AMD EPYC), summing to 2.3 min.", "r²SCAN single point, 4 runs (14 atoms, spin-polarised, light settings): from 6 s to 12 s (both of those: 150 k-points) on 16 vCPUs, summing to 37 s.", "r²SCAN relaxation, 2 runs (7 atoms): 18 s (405 k-points, 9 steps) and 22 s (864 k-points, 6 steps) on 16 vCPUs (AMD EPYC).", "r²SCAN relaxation (7 atoms, 144 k-points, 5 steps): 14 s on 4 vCPUs (AMD EPYC).", "r²SCAN single point with band energies (7 atoms, 405 k-points, bands at 578 k-points): 12 s on 16 vCPUs (AMD EPYC).", "Together these used 34 vCPU-minutes."]}}